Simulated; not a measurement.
{"material": "amorphous In₃₆Sn₃₅Si₂₉ oxide", "family": "amorphous oxide semiconductors", "design": {"base": "In", "second": "Sn", "second_percent": 35, "third": "Si", "third_percent": 29, "fourth": null, "fourth_percent": 0}, "nominal_atomic_percent": {"In": 12.77, "O": 64.54, "Si": 10.28, "Sn": 12.41}, "method": "One cell of this glass, which learned potentials quenched from the melt and DFT then relaxed. One cell's values scatter about the glass's. Springs kept the hot anions from pairing. So fast a quench leaves more disorder than a real glass has, and the composition may really crystallise or unmix. VASP then calculated the cells in r²SCAN+rVV10 at one k-point, without spin. A cell counts as relaxed if no force is over 0.15 eV/Å. A learned potential proposes how the ions follow a strain or a field, and directions in which it slides are pinned. That can leave one cell's modulus a fifth too high. The moduli are Voigt's averages, an upper bound. Neighbours are counted within 1.32 times the cation's usual distance to its three nearest anions, and their means are over the cations. The mean bond length averages each kind of bond's median. The formation energy is from the elements' crystals and molecules, whose runs had their own cutoff and k-meshes, with no correction. The electrons' responses are plain r²SCAN's. The spectrum is of independent electrons on a finer mesh, with the empty bands raised by HSE06's shift. Tauc's line is fitted where α is 30,000 to 200,000 per cm, and no gap is given where it ends well below the cells' lowest transitions. The index is at 633 nm, from ε∞ in a finite field, with that spectrum's dispersion.", "check_against_measurements": {"summary": "Against measurements on dense films and bulk glasses of oxides and oxynitrides, this method's mean error, and its root-mean-square error in a change, were: density 1% low and 5% (45 cases); Young's modulus 18% low and 21% (29 cases); index 1% high and 3% (34 cases); dielectric constant κ 3% low and 37% (76 cases); Tauc gap 13% low and 23% (31 cases, and 1 with no value). Over amorphous materials of all sorts, they were 1% high and 2% for 50 bond lengths, and 1% high and 13% for 53 coordination numbers. No formation energy or thermal conductivity was compared.", "properties": {"density": {"bar": "met", "least_change_taken_as_resolved": "12%"}, "Young's modulus": {"bar": "missed, with an error in a change of 21% (23% among films), against a bar of 11% and 64% for predicting no change", "least_change_taken_as_resolved": "26%"}, "refractive index": {"bar": "missed, with an error in a change of 4.1% among films, against a bar of 3.5% and 19% for predicting no change", "least_change_taken_as_resolved": "7%"}, "dielectric constant κ": {"bar": "missed, with an error in a change of 37% (45% among films), against a bar of 15% and 90% for predicting no change", "least_change_taken_as_resolved": "57%"}, "mean bond length": {"bar": "missed, with an error in a change of 2.7% among films, against a bar of 2% and 22% for predicting no change", "least_change_taken_as_resolved": "4%"}, "mean coordination number": {"bar": "missed, with an error in a change of 13% (15% among films), against a bar of 10% and 69% for predicting no change", "least_change_taken_as_resolved": "17%"}}}, "atoms_in_the_cell": {"In": 12, "O": 62, "Si": 10, "Sn": 12}, "density_g_per_cm3": 5.354, "youngs_modulus_gpa": 91.39, "mean_coordination": 5.118, "mean_bond_length_angstrom": 2.004, "formation_energy_ev_per_atom": -2.1, "bulk_modulus_gpa": 73.554, "shear_modulus_gpa": 35.343, "failures": [], "structure_from_the_learned_potential": {"cubic_cell_side_angstrom": 10.839, "positions_angstrom": {"In": [[3.951, 2.514, 0.173], [0.101, 9.57, 1.497], [6.488, 2.491, 8.117], [5.129, 10.378, 1.952], [8.071, 5.682, 8.308], [9.33, 10.588, 7.281], [6.041, 7.821, 10.273], [6.2, 10.79, 5.837], [2.105, 3.591, 3.797], [3.321, 8.718, 6.602], [9.589, 4.27, 2.624], [10.449, 0.95, 4.06]], "O": [[7.751, 1.059, 6.883], [2.528, 2.408, 1.872], [7.194, 9.478, 9.803], [2.789, 10.547, 6.009], [1.612, 1.767, 4.81], [3.718, 4.87, 3.109], [0.399, 6.777, 9.835], [10.005, 9.161, 8.507], [5.037, 1.511, 6.471], [1.518, 1.562, 7.545], [1.58, 9.479, 10.763], [5.97, 6.74, 1.539], [0.27, 3.702, 8.752], [1.551, 8.022, 3.745], [8.266, 3.766, 7.819], [8.365, 6.709, 6.47], [0.109, 10.837, 5.916], [5.262, 3.995, 0.906], [3.175, 0.776, 10.252], [7.21, 7.426, 3.805], [9.021, 0.239, 0.493], [10.481, 5.619, 6.85], [5.531, 2.241, 3.874], [3.195, 7.28, 1.876], [9.39, 8.709, 0.321], [7.184, 9.433, 1.561], [2.01, 5.347, 5.145], [0.058, 7.49, 1.846], [4.867, 3.602, 8.866], [3.411, 9.744, 2.836], [8.344, 2.956, 1.521], [6.164, 6.672, 8.143], [9.683, 9.91, 3.248], [2.744, 4.46, 0.296], [8.587, 6.136, 2.048], [9.95, 1.368, 8.738], [10.172, 7.06, 4.5], [0.63, 5.31, 3.021], [5.381, 9.049, 6.706], [1.414, 7.867, 7.129], [0.2, 2.777, 2.867], [0.801, 0.446, 2.251], [5.903, 5.907, 5.47], [7.286, 2.136, 9.946], [3.938, 3.708, 5.477], [6.537, 3.451, 6.027], [5.507, 1.412, 1.247], [4.438, 6.499, 10.218], [2.379, 5.199, 8.619], [2.91, 9.266, 8.761], [3.932, 7.721, 4.512], [7.861, 9.3, 5.696], [10.363, 2.652, 6.427], [6.194, 10.316, 3.818], [8.631, 1.905, 4.234], [4.472, 9.388, 0.103], [9.102, 4.683, 4.781], [7.995, 6.555, 10.113], [10.254, 4.802, 0.438], [3.68, 6.475, 6.896], [0.261, 2.261, 0.264], [6.774, 4.733, 3.141]], "Si": [[1.001, 1.942, 1.667], [5.222, 2.737, 5.377], [0.127, 2.36, 7.9], [7.065, 6.234, 2.64], [0.47, 6.888, 3.314], [9.566, 6.03, 5.58], [3.085, 8.227, 3.176], [8.129, 9.762, 0.231], [3.137, 10.019, 10.236], [1.615, 0.764, 6.104]], "Sn": [[8.496, 2.996, 5.875], [6.415, 2.951, 2.205], [7.872, 9.315, 3.56], [0.941, 8.573, 8.98], [9.118, 2.062, 10.573], [9.634, 6.72, 0.39], [1.083, 4.778, 10.165], [6.598, 7.598, 6.083], [1.577, 5.891, 6.96], [4.149, 5.662, 1.27], [4.057, 5.697, 4.917], [4.455, 5.486, 8.507]]}}, "structure_relaxed_by_dft": {"cubic_cell_side_angstrom": 10.812, "positions_angstrom": {"In": [[3.976, 2.513, 0.149], [0.085, 9.567, 1.48], [6.462, 2.447, 8.101], [5.111, 10.339, 1.935], [8.076, 5.647, 8.328], [9.291, 10.536, 7.197], [6.043, 7.79, 10.276], [6.14, 10.769, 5.801], [2.091, 3.605, 3.767], [3.3, 8.693, 6.583], [9.507, 4.201, 2.685], [10.425, 0.999, 4.024]], "O": [[7.758, 1.084, 6.745], [2.564, 2.392, 1.847], [7.183, 9.443, 9.746], [2.814, 10.528, 5.96], [1.633, 1.792, 4.782], [3.727, 4.846, 3.11], [0.407, 6.746, 9.815], [9.984, 9.16, 8.469], [5.024, 1.522, 6.509], [1.513, 1.553, 7.505], [1.576, 9.446, 10.731], [5.948, 6.718, 1.57], [0.248, 3.692, 8.705], [1.546, 8.005, 3.776], [8.237, 3.725, 7.85], [8.35, 6.74, 6.527], [0.119, 0.007, 5.852], [5.272, 3.993, 0.916], [3.177, 0.769, 10.227], [7.206, 7.401, 3.818], [9.033, 0.227, 0.488], [10.448, 5.618, 6.868], [5.524, 2.222, 3.908], [3.152, 7.241, 1.887], [9.379, 8.669, 0.292], [7.175, 9.39, 1.536], [1.998, 5.35, 5.129], [0.051, 7.497, 1.869], [4.856, 3.57, 8.887], [3.38, 9.73, 2.81], [8.3, 2.969, 1.433], [6.157, 6.628, 8.131], [9.635, 9.942, 3.234], [2.733, 4.454, 0.306], [8.576, 6.106, 2.07], [9.913, 1.344, 8.677], [10.126, 7.102, 4.525], [0.575, 5.302, 3.051], [5.358, 9.039, 6.711], [1.397, 7.832, 7.107], [0.233, 2.782, 2.815], [0.818, 0.449, 2.229], [5.901, 5.91, 5.427], [7.248, 1.928, 9.879], [3.911, 3.714, 5.506], [6.502, 3.48, 6.046], [5.495, 1.404, 1.264], [4.427, 6.479, 10.199], [2.383, 5.138, 8.596], [2.9, 9.236, 8.724], [3.93, 7.717, 4.504], [7.837, 9.285, 5.69], [10.327, 2.651, 6.371], [6.185, 10.298, 3.791], [8.658, 2.12, 4.09], [4.472, 9.343, 0.095], [9.037, 4.737, 4.817], [7.963, 6.519, 10.132], [10.231, 4.771, 0.445], [3.679, 6.459, 6.896], [0.286, 2.251, 0.218], [6.782, 4.692, 3.159]], "Si": [[1.034, 1.936, 1.621], [5.195, 2.746, 5.398], [0.116, 2.345, 7.849], [7.054, 6.205, 2.662], [0.447, 6.888, 3.34], [9.532, 6.068, 5.607], [3.064, 8.212, 3.173], [8.121, 9.732, 0.203], [3.134, 9.981, 10.201], [1.63, 0.767, 6.057]], "Sn": [[8.454, 3.021, 5.858], [6.406, 2.924, 2.22], [7.854, 9.274, 3.547], [0.928, 8.539, 8.957], [9.088, 2.042, 10.504], [9.622, 6.683, 0.42], [1.072, 4.73, 10.14], [6.576, 7.579, 6.117], [1.572, 5.856, 6.955], [4.135, 5.643, 1.272], [4.046, 5.691, 4.915], [4.451, 5.453, 8.499]]}}, "run_times": ["melt and quench on the learned potential PET-MAD-S 1.6 (with VASP's single points, to correct its pressure), 6 runs (96 to 101 atoms): 3,322 to 7,023 s each on 16 vCPUs (AMD EPYC, Intel Xeon).", "r²SCAN+rVV10 relaxation in VASP, 6 runs (96 to 101 atoms): 634 to 3,215 s each on 16 vCPUs (AMD EPYC).", "r²SCAN response to a field in VASP, 4 runs (96 to 101 atoms): 1,376 to 3,181 s each on 16 vCPUs (AMD EPYC).", "r²SCAN+rVV10 force constants in VASP, 4 runs (96 to 101 atoms): 950 to 1,463 s each on 16 vCPUs (AMD EPYC).", "r²SCAN+rVV10 elastic constants in VASP, 6 runs (96 to 101 atoms): 1,089 to 2,423 s each on 16 vCPUs (AMD EPYC, Intel Xeon).", "HSE06 levels in VASP, 4 runs (96 to 101 atoms): 250 to 310 s each on 16 vCPUs (AMD EPYC).", "r²SCAN optical spectrum in VASP, 4 runs (96 to 101 atoms): 1,292 to 1,570 s each on 16 vCPUs (AMD EPYC, Intel Xeon)."]}